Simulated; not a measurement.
{"formula": "Lu6WO12", "space_group": "R-3", "property": "Seebeck coefficient against doping and temperature", "of": {"carriers": "holes"}, "method": {"name": "Boltzmann equation at a constant relaxation time, on HSE06's bands with spin–orbit coupling, as our own script fitted them to its levels and r²SCAN's", "program": "The DFT code and BoltzTraP2 26.3.1"}, "notes": ["BoltzTraP2 interpolated the bands from 192 k-points that symmetry leaves distinct, and misses further points near the edges by about 2 meV.", "Each mass is that of one parabolic band with as many holes and the same conductivity or Seebeck coefficient.", "The values without an axis are for grains of all orientations side by side.", "While one sign of carrier conducts, the coefficient depends on how the relaxation time changes with energy, and not on its length. The second set of values has scattering in proportion to the density of states, which in doped crystals missed measurements by more, nearly always falling short, and sometimes had the wrong sign.", "Doping only moves the Fermi level in the static crystal's bands, which is crude at 10²¹ per cm³. Phonon drag and polarons are left out, and whether the crystal can be so doped or so heated isn't calculated.", "The remaining notes are on the crystal's structure and ground state.", "In a wide-gap oxide of Ti, V, Nb, Ta, Mo or W, the gap in r²SCAN is typically 0 to 15% below the measured edge of absorption, by our tests.", "With spin–orbit coupling a gap in r²SCAN is usually too narrow, so it needn't be nearer the real one than the gap without."], "caution": "Some of these results are doubtful; see the notes after them.", "values": {"net_doping_per_cm3": [1e+18, 1e+19, 1e+20, 1e+21], "seebeck_coefficient_microvolt_per_K": {"300 K": [749, 551, 354, 166], "600 K": [818, 619, 421, 224], "900 K": [844, 646, 447, 248]}, "seebeck_coefficient_with_scattering_by_density_of_states_microvolt_per_K": {"300 K": [682, 484, 289, 118], "600 K": [797, 598, 401, 214], "900 K": [853, 655, 457, 264]}, "seebeck_coefficient_by_axis_microvolt_per_K": {"a": {"300 K": [749, 550, 353, 165], "600 K": [815, 617, 418, 221], "900 K": [840, 642, 443, 244]}, "c": {"300 K": [750, 552, 355, 171], "600 K": [830, 632, 434, 238], "900 K": [862, 663, 465, 267]}}, "conductivity_over_relaxation_time_1e18_per_ohm_m_s": {"300 K": [0.0092, 0.092, 0.91, 7.8], "600 K": [0.0061, 0.061, 0.6, 5.6], "900 K": [0.0048, 0.048, 0.48, 4.5]}, "conductivity_over_relaxation_time_by_axis_1e18_per_ohm_m_s": {"a": {"300 K": [0.012, 0.12, 1.1, 9.9], "600 K": [0.0076, 0.076, 0.75, 7.0], "900 K": [0.0059, 0.059, 0.58, 5.5]}, "c": {"300 K": [0.0045, 0.045, 0.44, 3.8], "600 K": [0.0031, 0.031, 0.31, 2.9], "900 K": [0.0026, 0.026, 0.26, 2.5]}}, "fermi_level_below_the_valence_band_top_eV": {"300 K": [-0.17, -0.11, -0.05, 0.02], "600 K": [-0.39, -0.27, -0.15, -0.03], "900 K": [-0.63, -0.45, -0.27, -0.09]}, "conductivity_mass_in_electron_masses": {"300 K": [3.1, 3.1, 3.1, 3.6], "600 K": [4.6, 4.6, 4.7, 5.0], "900 K": [5.9, 5.9, 5.9, 6.2]}, "seebeck_mass_in_electron_masses": {"300 K": [7.2, 7.2, 7.2, 7.1], "600 K": [6.2, 6.1, 6.1, 5.9], "900 K": [5.0, 5.0, 5.0, 4.8]}, "highest_power_factor_over_relaxation_time_1e10_W_per_m_K2_s": {"300 K": 22, "600 K": 28, "900 K": 28}, "doping_at_that_power_factor_per_cm3": {"300 K": 9e+20, "600 K": 1e+21, "900 K": 1e+21}, "seebeck_coefficient_at_that_power_factor_microvolt_per_K": {"300 K": 178, "600 K": 224, "900 K": 248}, "gap_of_these_bands_eV": 4.23}, "structure": {"cell": {"a": 9.601, "c": 9.118}, "sites": [["Lu", "18f", 0.0395, 0.2535, 0.6422], ["W", "3a", 0, 0, 0], ["O", "18f", 0.0301, 0.2209, 0.3981], ["O", "18f", 0.0338, 0.1836, 0.8852]], "relaxed_in": "r²SCAN", "starting_structure": "a calculated one from the Alexandria database"}, "ground_state": {"method": "r²SCAN", "program": "dft", "energy_above_hull_meV_per_atom": 0, "magnetic_order": "none"}, "notes_on_the_results": {"notes": ["The bands are r²SCAN's, corrected by a fit to HSE06's own levels at 48 k-points. Near the edges the fit misses a point that is left out of it by about 12 meV, on average.", "The bands have a gap of 4.23 eV, against a gap of 2.81 eV in r²SCAN with spin–orbit coupling.", "Within 0.3 eV of their top, the valence bands have maxima at a point near k = (0.42, −0.35, 0.17) (6 valleys), at Γ (one valley, 0.07 eV lower) and at Γ (one valley, 0.17 eV lower). Here k is in the reciprocal axes of the conventional cell. Near the valence band's top the fit misses one of HSE06's own levels by 38 meV, so a valley there may be only the fit's, and the holes' masses and coefficients may be well off. Valleys with a barrier of under 15 meV between them count as one.", "The highest power factor is sought among the dopings of 10¹⁷ to 10²¹ per cm³ that give the coefficient the carriers' own sign, and leave the Fermi level within 0.5 eV of the gap. At 600 and 900 K it is still rising at one of those limits."], "on_the_method": {"known_error": "In our only tests with gaps over 1 eV in r²SCAN, on three oxides and TiCoSb, whose gaps reach 2.2 eV, it fell short of all 14 measured coefficients, typically by a third."}}, "run_times": {"this_property": ["r²SCAN+SOC single point with band energies, 7 runs (19 atoms, 54 k-points): from 16 s (bands at 6 k-points) to 43 s (bands at 35 k-points) on 16 vCPUs (AMD EPYC), summing to 3.7 min.", "Gaussian-process model of a hybrid's correction to the bands, 4 runs: 1 to 3 s each on 4 vCPUs, summing to 7 s.", "HSE06+SOC single point with band energies, 7 runs (19 atoms, 3×3×3 k-mesh, bands at 6 k-points, light settings): 1.9 to 3.5 min each on 32 vCPUs, summing to 17 min.", "BoltzTraP2, band interpolation and Boltzmann transport (19 atoms, 14 bands, 192 irreducible k-points): 7 s on 4 vCPUs (AMD EPYC).", "BoltzTraP2, band interpolation and search for valleys (19 atoms, 14 bands, 192 irreducible k-points): 2 s on 4 vCPUs (AMD EPYC).", "Together these used 9.9 vCPU-hours."]}}